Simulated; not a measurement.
{"formula": "La2OTe2", "space_group": "Ibam", "property": "phonon spectrum", "method": {"name": "harmonic phonons by finite displacements in r²SCAN+rVV10", "program": "The DFT code for the forces and phonopy 4.13 for the interpolation, with our own scripts for the force constants and sums", "known_error": "In our tests of r²SCAN on insulators without moments, the highest optical frequency at Γ, without any longitudinal shift, was typically 1.3% from the measured one (91 crystals) and the entropy at 298 K 1.2% (62), with nine in ten within about 6 and 4%, but one soft polar mode was 30% too low."}, "notes": ["The force constants are from frozen waves at 5 distinct wavevectors, on a superlattice that is at least 12 Å across.", "The LO–TO splitting is from Born charges and ε∞ found by perturbation theory with r²SCAN.", "The optical frequencies at Γ are without the shift of the longitudinal modes.", "The sums over the modes are given whether or not the crystal survives to each temperature, and leave out anharmonicity and thermal expansion.", "An instability between the calculated wavevectors could be missed, as could a weak one to a uniform strain.", "The Debye temperature is that of a Debye spectrum with the same mean frequency, and can lie far from the usual one, which rests on the sound waves.", "The dispersion's lines are in the reciprocal axes of the conventional cell, and run from Γ up to the wave that doubles the primitive cell. A point with * is interpolated, which is least sure for the lowest branches, and can make a real mode imaginary. At ζ = 0 the longitudinal modes have their shift for that direction.", "Wavevectors q are in the reciprocal axes of the conventional cell. After ≡ comes the shortest equivalent one.", "The values leave out spin–orbit coupling.", "The remaining notes are on the crystal's structure and ground state.", "Without spin–orbit coupling, a narrow gap in r²SCAN+rVV10 of a compound of Sb, Te, Hg or Tl can be too wide as well as too narrow.", "With spin–orbit coupling a gap in r²SCAN+rVV10 is usually too narrow, so it needn't be nearer the real one than the gap without."], "structure": {"cell": {"a": 6.837, "b": 12.998, "c": 6.313}, "sites": [["La", "8j", 0.1872, 0.0998, 0], ["O", "4a", 0, 0, 0.25], ["Te", "8j", 0.1719, 0.3521, 0]], "relaxed_in": "r²SCAN+rVV10", "starting_structure": "a calculated one from the Alexandria database"}, "values": {"has_imaginary_modes": false, "highest_frequency_cm-1": 408, "optical_frequencies_at_gamma_cm-1": [65, 73, 75, 81, 84, 85, 85, 91, 97, 100, 105, 109, 109, 115, 116, 122, 125, 126, 139, 161, 176, 263, 274, 291, 348, 349, 394], "highest_longitudinal_frequency_at_gamma_cm-1": 402, "frequencies_at_zone_boundary_cm-1": {"q = (0, 0, 1) ≡ (0, 1, 0)": [31, 32, 42, 56, 67, 69, 78, 80, 86, 88, 100, 100, 101, 106, 107, 112, 116, 120, 123, 124, 130, 134, 160, 184, 262, 274, 288, 364, 399, 408], "q = (1/2, 1/2, 0)": [41, 47, 49, 59, 64, 64, 81, 81, 82, 90, 93, 101, 102, 109, 113, 116, 119, 120, 120, 124, 131, 156, 161, 189, 261, 275, 291, 334, 390, 390], "q = (0, 1/2, 1/2)": [54, 54, 62, 62, 74, 74, 80, 80, 85, 85, 98, 98, 103, 103, 106, 106, 113, 113, 116, 116, 136, 136, 172, 172, 299, 299, 329, 329, 364, 364], "q = (1/2, 0, 1/2)": [58, 58, 62, 62, 73, 73, 82, 82, 88, 88, 97, 97, 102, 102, 105, 105, 113, 113, 121, 121, 137, 137, 182, 182, 298, 298, 329, 329, 349, 349]}, "dispersion_cm-1": {"(ζ, 0, 0)": {"ζ = 0": [0, 0, 0, 65, 73, 81, 81, 84, 85, 85, 91, 97, 100, 109, 109, 114, 116, 122, 125, 126, 139, 148, 161, 176, 263, 274, 291, 349, 394, 402], "ζ = 1/2*": [44, 47, 47, 58, 66, 69, 70, 77, 84, 85, 97, 102, 105, 109, 115, 119, 121, 123, 123, 123, 125, 153, 161, 189, 261, 275, 291, 335, 388, 390], "ζ = 1": [31, 32, 42, 56, 67, 69, 78, 80, 86, 88, 100, 100, 101, 106, 107, 112, 116, 120, 123, 124, 130, 134, 160, 184, 262, 274, 288, 364, 399, 408]}, "(0, ζ, 0)": {"ζ = 0": [0, 0, 0, 65, 73, 75, 81, 84, 85, 85, 96, 97, 100, 105, 109, 109, 115, 116, 122, 126, 139, 161, 165, 176, 263, 274, 291, 348, 394, 398], "ζ = 1/2*": [21, 21, 48, 55, 62, 74, 78, 81, 84, 89, 95, 98, 102, 104, 106, 110, 116, 121, 121, 125, 136, 151, 160, 181, 263, 274, 290, 356, 399, 401], "ζ = 1": [31, 32, 42, 56, 67, 69, 78, 80, 86, 88, 100, 100, 101, 106, 107, 112, 116, 120, 123, 124, 130, 134, 160, 184, 262, 274, 288, 364, 399, 408]}, "(0, 0, ζ)": {"ζ = 0": [0, 0, 0, 65, 73, 75, 81, 84, 85, 85, 91, 97, 100, 105, 109, 115, 116, 122, 125, 126, 135, 139, 161, 176, 263, 291, 347, 348, 349, 394], "ζ = 1/2*": [44, 50, 64, 68, 74, 74, 77, 84, 85, 91, 95, 100, 100, 102, 106, 108, 110, 113, 116, 121, 132, 137, 169, 174, 293, 304, 327, 332, 353, 374], "ζ = 1": [31, 32, 42, 56, 67, 69, 78, 80, 86, 88, 100, 100, 101, 106, 107, 112, 116, 120, 123, 124, 130, 134, 160, 184, 262, 274, 288, 364, 399, 408]}}, "density_of_states": {"bin_width_cm-1": 25, "percent_of_modes": [1, 5, 14, 21, 24, 8, 3, 4, 0, 0, 2, 5, 3, 4, 3, 3, 0]}, "mean_frequency_cm-1": 145, "mean_frequency_by_element_cm-1": {"La": 110, "O": 318, "Te": 95}, "debye_temperature_of_the_mean_frequency_K": 279, "widest_gap_cm-1": 72, "branch_groups": [{"branches": 24, "range_cm-1": [0, 189], "kinetic_energy_percent": {"Te": 50, "La": 49}}, {"branches": 6, "range_cm-1": [261, 408], "kinetic_energy_percent": {"O": 96}}], "zero_point_energy_meV_per_atom": 27.0, "vibrational_free_energy_meV_per_atom": {"50 K": 26, "100 K": 20, "200 K": -4, "298 K": -40, "600 K": -193, "1000 K": -454}, "vibrational_entropy_J_per_K_mol_atoms": {"50 K": 6.2, "100 K": 16.2, "200 K": 30.2, "298 K": 39.4, "600 K": 56.3, "1000 K": 68.9}, "isochoric_heat_capacity_J_per_K_mol_atoms": {"50 K": 10.8, "100 K": 17.7, "200 K": 22.2, "298 K": 23.6, "600 K": 24.6, "1000 K": 24.8}, "isochoric_specific_heat_at_298_K_J_per_g_K": 0.215, "mean_on_site_force_constant_N_per_m": {"La": 118, "O": 99, "Te": 76}, "rms_displacement_along_one_axis_at_298_K_Å": {"La": 0.095, "O": 0.102, "Te": 0.102}, "rms_displacement_along_one_axis_at_0_K_Å": {"La": 0.037, "O": 0.061, "Te": 0.04}, "rms_displacement_by_axis_at_298_K_Å": {"La": {"a": 0.105, "b": 0.095, "c": 0.085}, "O": {"a": 0.105, "b": 0.11, "c": 0.09}, "Te": {"a": 0.11, "b": 0.101, "c": 0.094}}}, "ground_state": {"method": "r²SCAN+rVV10", "program": "dft", "energy_above_hull_meV_per_atom": 45, "magnetic_order": "none"}, "notes_on_the_results": {"notes": ["The zone's boundary is listed only where a wave doubles the cell. The softest mode there has 63% of its kinetic energy on La and 33% on Te, and moves the atoms mostly along a."]}, "run_times": {"this_property": ["r²SCAN+rVV10 single point, 42 runs: from 13 s (10 atoms, 256 k-points) to 2.0 min (20 atoms, 128 k-points) on 16 vCPUs, summing to 44 min.", "r²SCAN DFPT permittivity and Born charges with their ground state (10 atoms, 75 k-points, further k-points of its own for the field's response): 44 s on 16 vCPUs (Intel Xeon).", "phonopy, phonon spectrum and thermal properties from given force constants (10 atoms): 3 s on 4 vCPUs (Intel Xeon).", "phonopy, phonon density of states from given force constants (10 atoms): 3 s on 4 vCPUs (Intel Xeon).", "phonopy, phonon dispersion from given force constants (10 atoms): 3 s on 4 vCPUs (Intel Xeon).", "Together these used 12 vCPU-hours."]}}